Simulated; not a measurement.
{"title": "Selective deposition: a molecule's loss from a full layer of HBpin [pinacolborane] on amorphous HfO₂ with 6.7 OH per nm², by heat", "notation": "A star marks what is bound to the surface. Where an atom or a bond is called the face's, it may be the layer's.", "scope": "Only a few sorts of loss were searched, and “the by-product” is whatever leaves the layer. The molecule's going back as it came isn't among them. A step that takes a proton of the face's was tried only for a molecule with one nearby. No other isomer of what leaves was searched.", "series": [{"series": "Selective deposition: a molecule's loss from a layer of HBpin [pinacolborane] on each surface, by heat", "what_changes": "the surface"}, {"series": "Selective deposition: a molecule's loss from a layer of each inhibitor on amorphous HfO₂ with 6.7 OH per nm², by heat", "what_changes": "the inhibitor"}], "method": {"slab": "The slab was cut from a glass that the learned potential PET-MAD-S 1.6 quenched from the melt, and that r²SCAN+rVV10 relaxed to zero stress. Its lower part is held, and carries three split water molecules. That potential placed the water, and annealed the slab, and r²SCAN+rVV10 then chose among several forms. It carries a layer of BC₆H₁₂O₂ from HBpin, held by B–O bonds, in place of some of the face's H (HBpin + H* → BC₆H₁₂O₂* + H₂), with 4 in the cell, or 3.3 per nm². Learned potentials proposed that packing, and it's full by our own criterion. For each sort of loss up to three molecules were tried, from the half that the potential finds better held (or the nearest pairs, for a disulfide), and the easiest is given. A weaker one may go sooner, and the last ones later. For this record DFT relaxed all but the 49 held atoms of the slab's 185 (Hf₂₈B₄C₂₄H₅₈O₇₁), in a periodic cell of 11.05 by 10.82 Å at 92° (1.19 nm²) that is 35 Å high.", "dft": "Plane-wave PAW DFT, with a cutoff of 540 eV (around which the plane waves fade out), the Γ point alone, Gaussian smearing of 0.01 eV and a dipole correction. Each gas is one molecule in a box, at the same cutoff. Structures were converged on r²SCAN+rVV10's own forces, to 0.03 eV/Å unless a doubt says otherwise, by our optimiser, in which a learned potential only chooses the next point. Each energy is then a single point with a search for lower electronic states, magnetic ones included. The values in HSE06-D3(BJ), optB88-vdW, rev-vdW-DF2 and ωB97M-V are such single points on r²SCAN+rVV10's structures, and not those methods' own minima or saddles.", "search_for_reactions": "The sorts of reaction were chosen by rule, from the molecule's groups and the face's sites. Each was searched with the potential PET-MAD (PET-MAD-S 1.6, learned from r²SCAN without spin), with D3(BJ) added, from many conformers at a few sites of each kind, by climbing from half-made bonds and by driving them. DFT followed the likeliest paths of the likeliest sorts, going by their tops and by how firmly their products are held. A product is its own path's, and a lower one may lie at another site. A saddle has a negative curvature in DFT, and was followed down on both sides. No barrier was searched for between the layer and a path's own start. A lower path, or another reaction altogether, may exist.", "warnings": "The optimiser's points go through the program's interface for dynamics, which can warn of a trajectory's energy whenever the search jumps to an unrelated structure. A real change of electronic state at a given structure shows against its single point, and is then listed as a doubt.", "states": "All of these are r²SCAN+rVV10's, unless a key names another method. An atom's number is its place in the cell, and a bonded neighbour is any atom within about 1.3 times the sum of the covalent radii, which at a saddle can be a mere contact. Energies count from the surface before the step, with any arriving gas far away. An imaginary wavenumber is from DFT's curvature along a direction that the optimiser's model gave, so its size is a lower limit. A slab's gap and edges are those of the whole thin slab at its k-points, surface states and underside included, so they aren't the material's own. Where a molecule has no bound empty level, its LUMO is a state of its box. The dipole is the whole cell's, and is positive where its positive end is on top. Lists of vibrations hold the other atoms still, and so can give a smaller imaginary one. Positions are those of the molecule and the atoms that hold it, with the vacuum along +z."}, "known_errors": ["This method's transition states missed our check against measurements: r²SCAN+rVV10 put 18 of 19, mostly of small molecules on silicon and metals, lower against the gas than experiments do, and was off by 0.38 eV on average (76% of their mean size, or 3.7 decades in a rate at 250 °C), and rev-vdW-DF2 by 0.30 eV (59%). A second check judged r²SCAN+rVV10's mean errors by pass marks that we fixed beforehand. Its measurements are mostly of small molecules, and its desorptions mostly of weakly bound ones, near 200 K. The 55 free-energy barriers to desorption from metals were 22% off, mostly too high, which passes, but is no better than guessing one value for all (rev-vdW-DF2 was 30% off, mostly too low, and misses). Without Au and Ag r²SCAN+rVV10's error is 32%, which would miss. The 31 on bare oxides and graphite were 18% off, which passes (rev-vdW-DF2 was 29% off, and misses). The 20 prefactors of desorption were 1.5 decades off, mostly too high, which only just passes, but is no better than guessing one value for all. The 16 free-energy barriers to a first reaction on metals were 26% off, mostly too low, which misses (rev-vdW-DF2 was 26% off, mostly too low, and misses). The 14 free-energy barriers to a layer's decomposition on metals were 51% off, mostly too high, which misses, and is no better than guessing one value for all (rev-vdW-DF2 was 50% off, and misses). The worst was four times too high, in a perfect layer that left its fragments no free site, and 3 more layers gave no value. The 10 chances that a precursor reacts at a collision were 4.2 decades off, too high in 8, which misses, and is no better than guessing one value for all (rev-vdW-DF2 was 4.0 decades off, too high in 8, and misses). About half of those references are our estimates from the dose that saturates a face, whereas the calculation is for its best site. The 12 chances that H₂ or CH₄ reacts at a collision with a metal were 1.6 decades off, too high in 12, which passes (rev-vdW-DF2 was 1.0 decades off, too high in 10, and passes). The 43 full layers' densities were 27% off, which misses. On metals the outcome was right for 42 of 43 molecules that react on heating, and 18 of 27 that leave whole, which misses. Another 5 of its slowest cases hadn't ended. No rate was checked for a precursor of Mo, Ru or Hf, on a native oxide, or for any precursor on a layer.", "Outside the rates, energies are electronic ones, extrapolated to no smearing, with no zero-point, thermal or entropy terms and no spin–orbit coupling. They hold for this slab and coverage, and the slab's size wasn't varied for this case.", "The layer is one small, perfect patch, and its neighbours' rearranging adds noise to every energy. A molecule beside a gap, a step or an earlier loss may go much sooner. One that has made further bonds to the face or to its neighbours, which this layer leaves out, may go much later.", "These are calculated steps on ideal slabs, and no forecast of whether or where a film grows, even where the methods agree. A rule that we built on such steps called 22 of 50 published cases of selective deposition rightly (44%), where always saying “no selectivity” gets 25."], "doubts": ["This is one patch of 1.2 nm² of one glass, whose sites differ from each other and from other patches'.", "Some of these results are doubtful; see the notes after them."], "reactions": [{"sort": "leaving with a proton of the face's", "equation": "C₆H₁₂BO₃* + H* → C₆H₁₃BO₃", "reacting_bonds": {"where_the_path's_search_began": "with the proton of an OH bonded to two Hf, for the second molecule that was tried", "bonds_to_form": ["H97–O100"], "bonds_to_break": ["O72–H97"], "bonds_free_to_break_or_stay": ["O100–Hf55"]}, "outcome": "One saddle was found on the path.", "values": [{"quantity": "energy of the highest saddle, from the surface before it", "eV": {"r²SCAN+rVV10": 1.15, "HSE06-D3(BJ)": 1.19, "optB88-vdW": 1.13, "rev-vdW-DF2": 1.11, "ωB97M-V": 1.21}, "agreement": "The slab's 5 methods with dispersion agree on the sign, and span 0.10 eV, or 9% of r²SCAN+rVV10's value."}, {"quantity": "reaction energy with all the products on the surface, from the surface before it", "eV": {"r²SCAN+rVV10": 0.7, "HSE06-D3(BJ)": 0.81, "optB88-vdW": 0.73, "rev-vdW-DF2": 0.75, "ωB97M-V": 0.74}, "agreement": "The slab's 5 methods with dispersion agree on the sign, and span 0.11 eV, or 16% of r²SCAN+rVV10's value."}, {"quantity": "reaction energy with the by-product in the gas, from the surface before it", "eV": {"r²SCAN+rVV10": 2.22, "HSE06-D3(BJ)": 2.16, "optB88-vdW": 2.34, "rev-vdW-DF2": 1.97, "ωB97M-V": 2.4}, "agreement": "The slab's 5 methods with dispersion agree on the sign, and span 0.43 eV, or 19% of r²SCAN+rVV10's value."}, {"quantity": "desorption energy of the by-product, which includes the surface's relaxation afterwards, with no barrier searched for", "eV": {"r²SCAN+rVV10": 1.52, "HSE06-D3(BJ)": 1.35, "optB88-vdW": 1.61, "rev-vdW-DF2": 1.23, "ωB97M-V": 1.66}, "agreement": "The slab's 5 methods with dispersion agree on the sign, and span 0.43 eV, or 28% of r²SCAN+rVV10's value."}], "states": [{"state": "the path's start", "is": "a minimum", "energy_eV": 0.0, "lengths_Å": {"H97–O100": 2.51, "O72–H97": 0.97, "O100–Hf55": 2.03}}, {"state": "the saddle", "is": "a saddle", "energy_eV": 1.15, "lengths_Å": {"H97–O100": 0.98, "O72–H97": 2.06, "O100–Hf55": 2.41}, "angles_deg": {"O72–H97–O100": 108, "Hf55–O100–H97": 83}, "imaginary_wavenumber_per_cm": 122, "bonded_neighbours_Å": {"Hf55": "O72 2.02, O70 2.05, O81 2.08, O94 2.17, O96 2.18, O51 2.24, O100 2.41", "O72": "Hf74 1.96, Hf55 2.02", "H97": "O100 0.98", "O100": "H97 0.98, B102 1.37, Hf55 2.41"}, "bader_charges_e": {"Hf55": 2.72, "O72": -1.3, "H97": 0.62, "O100": -1.42}, "gap_eV": {"r²SCAN+rVV10": 4.31, "HSE06-D3(BJ)": 4.86}, "dipole_e_Å": 1.15}, {"state": "the path's end", "is": "a minimum", "energy_eV": 0.7, "lengths_Å": {"H97–O100": 0.99, "O72–H97": 3.28, "O100–Hf55": 2.26}, "bonded_neighbours_Å": {"Hf55": "O72 2.02, O70 2.06, O81 2.10, O96 2.18, O94 2.19, O100 2.26, O51 2.28", "O72": "Hf74 1.97, Hf55 2.02", "H97": "O100 0.99", "O100": "H97 0.99, B102 1.37, Hf55 2.26"}, "bader_charges_e": {"Hf55": 2.73, "O72": -1.3, "H97": 0.66, "O100": -1.47}, "gap_eV": {"r²SCAN+rVV10": 4.29, "HSE06-D3(BJ)": 4.96}, "dipole_e_Å": 1.06}, {"state": "the surface after the step", "is": "a minimum", "bonded_neighbours_Å": {"Hf55": "O72 1.98, O70 2.04, O81 2.09, O94 2.16, O51 2.16, O96 2.19", "O72": "Hf55 1.98, Hf74 1.99"}, "bader_charges_e": {"Hf55": 2.7, "O72": -1.29}, "gap_eV": {"r²SCAN+rVV10": 4.3, "HSE06-D3(BJ)": 5.33}, "band_edges_from_the_vacuum_eV": {"r²SCAN+rVV10": {"highest_filled": -5.16, "lowest_empty": -0.85}, "HSE06-D3(BJ)": {"highest_filled": -5.85, "lowest_empty": -0.52}}, "dipole_e_Å": 0.83}, {"state": "the leaving gas", "is": "a molecule of BC₆H₁₃O₃", "lengths_Å": {"H97–O100": 0.96}, "bonded_neighbours_Å": {"H97": "O100 0.96", "O100": "H97 0.96, B102 1.36"}, "bader_charges_e": {"H97": 0.59, "O100": -1.39}, "homo_lumo_gap_eV": {"r²SCAN+rVV10": 6.43, "HSE06-D3(BJ)": 6.93}}], "vibrations_at_its_top": {"method": "r²SCAN+rVV10, harmonic, with imaginary wavenumbers written as negative", "moving_atoms": "C6H13BO4", "zero_point_energy_less_the_reactants_eV": 0.0, "wavenumbers_per_cm": [3588, 3136, 3135, 3125, 3121, 3110, 3104, 3102, 3098, 3033, 3030, 3028, 3024, 1513, 1499, 1496, 1488, 1477, 1471, 1467, 1460, 1459, 1411, 1405, 1397, 1388, 1380, 1276, 1264, 1229, 1220, 1185, 1163, 1125, 1024, 1008, 996, 962, 935, 933, 929, 853, 848, 693, 680, 649, 588, 581, 556, 518, 511, 483, 412, 392, 374, 362, 332, 312, 304, 301, 277, 251, 237, 221, 134, 119, 87, 71, 61, 60, 46, -135]}, "positions_Å": {"the saddle": "O51 3.87 2.85 15.18; Hf55 4.20 4.52 16.64; O70 5.87 5.41 15.84; O72 5.11 2.89 17.43; Hf74 4.97 1.39 16.17; O81 3.23 5.15 14.92; O94 3.18 6.38 17.10; O96 2.33 3.57 17.25; H97 6.07 4.50 18.29; O100 5.39 5.08 18.67; B102 5.22 4.66 19.96; O103 4.35 5.25 20.83; C104 4.22 4.34 21.96; C105 4.04 5.15 23.23; C106 2.99 3.49 21.69; C107 5.55 3.51 21.89; C108 5.39 2.05 22.26; C109 6.71 4.12 22.67; O110 5.91 3.59 20.48; H111 4.85 5.86 23.37; H112 3.99 4.49 24.09; H113 3.10 5.70 23.17; H114 2.14 4.16 21.55; H115 3.09 2.91 20.78; H116 2.77 2.82 22.52; H117 4.67 1.55 21.61; H118 6.35 1.54 22.17; H119 5.05 1.96 23.30; H120 6.89 5.14 22.35; H121 6.51 4.11 23.75; H122 7.61 3.54 22.48", "the surface after the step": "O51 3.89 2.85 15.17; Hf55 4.23 4.48 16.55; O70 5.87 5.42 15.81; O72 5.09 2.94 17.45; Hf74 4.98 1.40 16.20; O81 3.22 5.14 14.85; O94 3.26 6.34 17.08; O96 2.35 3.55 17.21"}}], "rates": {"about": "Rates are by transition-state theory, from each named method's energies on r²SCAN+rVV10's structures, with a value for each temperature. The spread is the range of the methods' logarithms. rev-vdW-DF2 and optB88-vdW are close kin, so their agreement shows little. Gases are ideal, with their translation, rigid rotation, symmetry number and spin. Calculated vibrations are r²SCAN+rVV10's harmonic ones, of the whole molecule and of the surface's light atoms that it engages. A small imaginary one counts as real, and any under 50 cm⁻¹ is raised to that. Every site is taken to cover 0.2 nm², to match the calculated one, to ignore its neighbours and to trap each molecule that strikes it while it's empty. Desorption follows from that by detailed balance. “At once” marks a constant over kT/h, about 10¹³ s⁻¹, where this theory fails and no spread is given. A reaction's rate is how fast an unreacted site is converted for good, if that were its only reaction. A layer's group that leaves as a molecule counts as lost only once it's in the gas. Tunnelling, other conformers and a weakly bound molecule's free gliding are left out, so the spread isn't the whole error. These are single steps on an ideal face, and not rates of growth.", "celsius": [150, 250, 350, 450], "reactions": [{"equation": "C₆H₁₂BO₃* + H* → C₆H₁₃BO₃", "vibrations": "calculated", "over_its_transition_state": {"log10_prefactor_per_second_at_250_C": 13.0, "arrhenius_activation_energy_eV_at_250_C": {"r²SCAN+rVV10": 1.17, "rev-vdW-DF2": 1.12, "optB88-vdW": 1.14, "HSE06-D3(BJ)": 1.2, "ωB97M-V": 1.22}, "log10_rate_constant_per_second": {"r²SCAN+rVV10": [-1.0, 1.7, 3.5, 4.8], "rev-vdW-DF2": [-0.4, 2.1, 3.9, 5.1], "optB88-vdW": [-0.7, 1.9, 3.7, 5.0], "HSE06-D3(BJ)": [-1.4, 1.4, 3.2, 4.6], "ωB97M-V": [-1.6, 1.2, 3.1, 4.5], "spread": [1.2, 0.9, 0.8, 0.6]}}, "log10_reverse_rate_constant_per_second": {"r²SCAN+rVV10": [7.9, 9.0, 9.7, 10.2], "rev-vdW-DF2": [9.0, 9.8, 10.4, 10.8], "optB88-vdW": [8.6, 9.5, 10.1, 10.6], "HSE06-D3(BJ)": [8.8, 9.7, 10.3, 10.7], "ωB97M-V": [7.7, 8.8, 9.5, 10.1], "spread": [1.3, 1.0, 0.9, 0.7]}, "desorption_of_its_by_product": {"log10_prefactor_per_second_at_250_C": 18.7, "arrhenius_activation_energy_eV_at_250_C": {"r²SCAN+rVV10": 1.42, "rev-vdW-DF2": 1.14, "optB88-vdW": 1.52, "HSE06-D3(BJ)": 1.26, "ωB97M-V": 1.57}, "log10_rate_constant_per_second": {"r²SCAN+rVV10": [1.7, 4.9, 7.1, 8.7], "rev-vdW-DF2": [5.1, 7.7, 9.5, 10.7], "optB88-vdW": [0.5, 4.0, 6.4, 8.0], "HSE06-D3(BJ)": [3.7, 6.6, 8.5, 9.9], "ωB97M-V": [-0.1, 3.5, 5.9, 7.6], "spread": [5.2, 4.2, 3.6, 3.1]}}, "log10_rate_per_site_per_second": {"r²SCAN+rVV10": [-7.2, -2.3, 0.9, 3.3], "rev-vdW-DF2": [-4.3, 0.0, 2.9, 4.8], "optB88-vdW": [-8.7, -3.5, -0.1, 2.4], "HSE06-D3(BJ)": [-6.5, -1.7, 1.4, 3.7], "ωB97M-V": [-9.4, -4.1, -0.5, 2.0], "spread": [5.1, 4.1, 3.4, 2.8]}}]}, "notes_on_the_results": {"doubts": ["The layer is crowded, in that its weakest molecule gains 0.8 eV less than a lone one in r²SCAN+rVV10. Any one molecule's loss can relieve that, so a fast loss may only thin the layer."]}, "run_times": ["r²SCAN+rVV10 relaxation, with the learned potential PET-MAD choosing the steps, 2 runs (162 to 185 atoms): 119 to 131 s each on 16 vCPUs (AMD EPYC, Intel Xeon).", "r²SCAN+rVV10 single point, with a search for lower electronic states, 7 runs (162 to 185 atoms): 194 to 413 s each on 16 vCPUs (AMD EPYC, Intel Xeon).", "search for the step's paths with the learned potential PET-MAD and D3(BJ) (185 atoms): 5,850 s on 32 vCPUs (Intel Xeon).", "r²SCAN+rVV10 search for saddles and their ends in the DFT code, with the learned potential PET-MAD choosing the steps (185 atoms): 1,718 s on 16 vCPUs (AMD EPYC).", "r²SCAN+rVV10 relaxation of a molecule in the DFT code, with the learned potential PET-MAD choosing the steps (23 atoms): 82 s on 8 vCPUs (AMD EPYC).", "r²SCAN+rVV10 single point of a molecule in the DFT code, with a search for lower electronic states (23 atoms): 90 s on 8 vCPUs (AMD EPYC).", "rev-vdW-DF2 single point of a molecule in the DFT code, with a search for lower electronic states (23 atoms): 70 s on 8 vCPUs (AMD EPYC).", "optB88-vdW single point of a molecule in the DFT code, with a search for lower electronic states (23 atoms): 76 s on 8 vCPUs (AMD EPYC).", "HSE06-D3(BJ) single point of a molecule in the DFT code, with a search for lower electronic states (23 atoms): 11 s on one H200.", "ωB97M-V single point of a molecule in the DFT code, with a search for lower electronic states (23 atoms): 16 s on one H200.", "rev-vdW-DF2 single point, with a search for lower electronic states (185 atoms): 120 s on 16 vCPUs (AMD EPYC).", "optB88-vdW single point, with a search for lower electronic states (185 atoms): 109 s on 16 vCPUs (AMD EPYC).", "HSE06-D3(BJ) single point, with a search for lower electronic states (185 atoms): 35 s on one H200.", "ωB97M-V single point, with a search for lower electronic states (185 atoms): 53 s on one H200.", "rev-vdW-DF2 single points on 3 structures in the DFT code, with a search for lower electronic states (185 atoms): 339 s on 16 vCPUs (AMD EPYC).", "optB88-vdW single points on 3 structures in the DFT code, with a search for lower electronic states (185 atoms): 320 s on 16 vCPUs (AMD EPYC).", "HSE06-D3(BJ) single points on 3 structures in the DFT code, with a search for lower electronic states (185 atoms): 60 s on one H200.", "ωB97M-V single points on 3 structures in the DFT code, with a search for lower electronic states (185 atoms): 166 s on one H200.", "r²SCAN+rVV10 force constants by finite differences in the DFT code, 9 runs (162 to 185 atoms): 106 to 2,098 s each on 16 vCPUs (AMD EPYC).", "r²SCAN+rVV10 force constants by finite differences in the DFT code (23 atoms): 1,830 s on 8 vCPUs (AMD EPYC)."]}